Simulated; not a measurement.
{"formula": "AgInSe2", "space_group": "I-42d", "property": "point defect", "of": {"defect": "interstitial In"}, "method": {"name": "HSE06 supercell at one k-point, with the atoms held where r²SCAN+rVV10 left them after a search in PBEsol, and corrected for its size", "program": "VASP 6.6.1, with our DFT code for the band gap and the permittivities, and pydefect 0.10.1 for the correction", "known_error": "This sort of defect wasn't checked systematically, but donors' levels deeper than 0.1 eV were 0.3 eV from measured ones on average, and anion vacancies' 0.5 eV."}, "notes": ["Each charge's spin was chosen in PBEsol, at a k-point that splits degenerate levels, so a higher one may be the true one. Only its likeliest places were calculated, so a lower one may have been missed. Only the nearest neighbours are listed, so longer bonds may be left out.", "The remaining notes are on the crystal's structure and ground state.", "r²SCAN+rVV10 puts Cu's and Ag's filled d levels too high, so such a compound's gap is typically 0.6 to 1.1 eV too narrow, and can close."], "caution": "Some of these results are doubtful; see the notes after them.", "structure": {"cell": {"a": 6.117, "c": 11.803}, "sites": [["Ag", "4a", 0, 0, 0], ["In", "4b", 0, 0, 0.5], ["Se", "8d", 0.2555, 0.25, 0.125]], "relaxed_in": "r²SCAN+rVV10", "starting_structure": "a measured one from the Crystallography Open Database"}, "values": {"host_band_gap_eV": 0.93, "stable_charges": [3, 2, 1, 0], "further_charges_may_be_stable": true, "transition_levels": [{"charges": "+3/+2", "above_valence_band_eV": 0.39, "below_conduction_band_eV": 0.54}, {"charges": "+2/+1", "above_valence_band_eV": 0.5, "below_conduction_band_eV": 0.43}, {"charges": "+1/0", "above_valence_band_eV": 0.92, "below_conduction_band_eV": 0.01, "kind": "shallow donor"}]}, "ground_state": {"method": "r²SCAN+rVV10", "program": "our DFT code", "energy_above_hull_meV_per_atom": 0, "magnetic_order": "none"}, "notes_on_the_results": {"notes": ["Charges from +3 to +1 were calculated, in a supercell of 48 atoms whose images lie 11.3 Å apart. There, at one mean-value k-point, away from Γ, VASP relaxed six defect structures with PBEsol, and then, with r²SCAN+rVV10, the best at each charge that the defect held. A relaxation stops, often at its first step in the second functional, once it is predicted to gain under 4 meV more in the first or 8 meV in the second, and that gain is counted. One that runs out of steps may have up to 50 meV left. The size correction (after Kumagai and Oba) uses a static permittivity of 10.5 to 11.1 by axis, from our DFT code's perturbation theory with r²SCAN. That functional gives this crystal a direct gap of only 0.41 eV, so the permittivity is a rough one, from a coarse k-mesh that avoids the points of high symmetry.", "VASP then ran HSE06 on three of the defect's structures and on the perfect cell, with the atoms held. Those are the states that were stable in r²SCAN or might become so, and the hybrid hasn't tested any other charge. The valence-band top is the perfect cell's highest level, moved by r²SCAN's step from its k-point to the true top, and the gap of 0.9 eV is HSE06's by our DFT code.", "As the Fermi level rises through the gap, the defect's charge goes from +3 to +2, then +1, then 0. (+3/+2) lies 0.39 eV above the valence-band top and 0.54 eV below the conduction-band bottom. (+2/+1) lies 0.50 eV above the valence-band top and 0.43 eV below the conduction-band bottom. (+1/0) is shallow: no supercell had that charge, and a hydrogen-like model with a calculated band mass of 0.09 free-electron masses binds it by roughly 0.011 eV. No negative state was found to be stable in the gap.", "Counting from the valence-band top, the study from r²SCAN+rVV10's energies, in the same gap, has (+3/+2) at 0.27 eV; (+2/+1) at 0.43 eV; (+1/0) shallow, about 0.011 eV from the conduction-band bottom by a hydrogen-like model.", "At a charge of +3, it has 4 Se at 2.64 to 2.67 Å and 3 Ag at 2.81 to 3.10 Å. At a charge of +2, with one unpaired electron, it has 4 Se at 2.76 to 2.79 Å, 3 Ag at 2.83 to 2.92 Å and 2 In at 3.35 Å. At a charge of +1, it has 3 Ag at 2.82 to 2.91 Å, 4 Se at 2.82 to 2.96 Å and 3 In at 3.20 to 3.38 Å.", "No run was made at a charge of 0, so a deeper state there isn't ruled out. No run was made at a negative charge, since the search stops where PBEsol shows no level of the defect's own for more electrons, so such a state isn't ruled out. Not every starting structure settled in the search for a distortion that traps an electron at a charge of +3, so a lower state at a charge of +2 may have been missed.", "A shallow level's depth isn't the hybrid's own, since the model takes its mass and permittivity from the study in r²SCAN. The charge +2 is stable by only 0.05 eV, which is within this method's error, so it may not be stable at all."]}, "run_times": {"this_property": ["Our DFT code, r²SCAN single point, 2 runs (8 atoms): 8 s (75 k-points) and 14 s (200 k-points) on 4 vCPUs.", "Our DFT code, r²SCAN single point with band energies, 3 runs (8 atoms, 5×5×5 k-mesh): from 10 s (bands at 3 k-points) to 20 s (bands at 70 k-points) on 4 vCPUs (AMD EPYC), summing to 40 s.", "Our DFT code, HSE06 single point, 2 runs (8 atoms, 75 k-points): 35 to 37 s each on 16 vCPUs (AMD EPYC).", "Our DFT code, r²SCAN DFPT permittivity and Born charges with their ground state (8 atoms, 75 k-points): 2.3 min on 16 vCPUs (AMD EPYC).", "Our DFT code, r²SCAN DFPT Γ-point phonons with their ground state (8 atoms, 75 k-points): 11 min on 16 vCPUs (AMD EPYC).", "pydefect, finite-size charge corrections, 12 runs: 2 to 3 s each on 4 vCPUs, summing to 26 s.", "Its runs, timed or not, include those on the perfect crystal, and the semilocal search for the defect's structures."]}}